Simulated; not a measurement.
{"formula": "NaScVCl6", "space_group": "P-31c", "property": "magnetic ordering temperature, exchange couplings and magnons", "method": {"name": "r²SCAN+U (U = 1 eV on V) fit to collinear orders' energies, with a classical Monte Carlo", "program": "The DFT code and UppASD 6.0.2", "known_error": "On oxides and fluorides with a U it was mostly too low, and came within a quarter of the measured ordering temperature for 7 of 9 in our first test but only 1 of 11 in a second, where it gave 0.1 to 2 times the measured one, and it was far too high for a ferromagnetic iodide."}, "notes": ["These values belong to the calculated collinear order, which may well not be the real one, and another order would have others.", "The couplings are from the energies of collinear orders, with the relaxed crystal held. 9 runs were made, in cells of up to 36 atoms. The k-meshes have 12 to 32 points.", "The Curie–Weiss temperature is much rougher than an ordering temperature, and can have the wrong sign where couplings compete.", "A coupling's neighbours are the number of such pairs that an atom of its first site has, on average.", "With the same couplings, quantum spins S would have mean-field and Curie–Weiss temperatures (S + 1)/S times as large as these classical ones.", "With a U the couplings and magnons may still be too strong. Classical spins order too low, which can hide that in the temperature.", "The remaining notes are on the crystal's structure and ground state.", "In our tests on five chlorides and bromides, the gap in r²SCAN with a U was up to 1.5 eV too narrow.", "r²SCAN+U can choose the wrong magnetic order, or give one to a crystal that really has none."], "caution": "The crystal's structure or ground state is in some doubt; see the notes after the results.", "values": {"curie_temperature_K": 0.96, "mean_field_temperature_K": 1.3, "curie_weiss_temperature_K": 1.3, "model_keeps_the_order": true, "magnon_bandwidth_meV": 0.32, "spin_wave_stiffness_meV_Å2": 1.4, "exchange_stiffness_pJ_per_m": 0.01, "mean_spins_with_what_they_induce_μB": {"V": 3.0}, "chief_couplings": [{"pair": "V–V", "distance_Å": 6.39, "neighbours": 6, "J_meV": 0.05}, {"pair": "V–V", "distance_Å": 7.18, "neighbours": 6, "J_meV": 0.01}]}, "structure": {"cell": {"a": 6.389, "c": 12.326}, "sites": [["Na", "2b", 0, 0, 0], ["Sc", "2c", "1/3", "2/3", 0.25], ["V", "2d", "2/3", "1/3", 0.25], ["Cl", "12i", -0.0006, 0.3564, 0.6352]], "relaxed_in": "r²SCAN+U (U = 1 eV on V)", "starting_structure": "a calculated one from the Alexandria database"}, "ground_state": {"method": "r²SCAN+U", "program": "dft", "energy_above_hull_meV_per_atom": 0, "magnetic_order": "ferromagnetic", "kind_of_order_is_decided_in_this_method": false}, "notes_on_the_results": {"notes": ["They are fitted to E = −Σ J e·e over pairs of unit vectors, so a positive J favours parallel spins. There are 2 couplings, out to 7.2 Å, which take in those of longer bonds. The fit misses the energies by 0.00 meV per spin, where those energies span 0.23 meV per spin.", "All of one atom's couplings add up to: V +0.34 meV.", "In the model this order is stable against every small turn, so no spiral, canting or other order lies lower.", "The magnons are from linear spin-wave theory without anisotropy. Their stiffness is the geometric mean of three principal values that run from 0.67 to 2.1 meV Å².", "The remaining notes are on the crystal's structure and ground state.", "The magnetic order is undecided, since the lowest states are too close to rank with confidence."]}, "run_times": {"this_property": ["r²SCAN+U single point, 2 runs (18 atoms, 32 k-points, spin-polarised): 18 to 22 s each on 4 vCPUs (Intel Xeon).", "r²SCAN+U single point, 7 runs (36 atoms, spin-polarised): from 11 s to 62 s (both of those: 12 k-points) on 16 vCPUs, summing to 3.4 min.", "UppASD, classical Heisenberg Monte Carlo temperature scan with the model's ground state and spin waves (2 spins and 12 couplings per cell, supercells of some thousands of spins): 17 s on 16 vCPUs (AMD EPYC).", "Together these used 61 vCPU-minutes."]}}